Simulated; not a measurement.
{"formula": "Zn3(BO3)2", "space_group": "P-1", "property": "band gap under pressure", "method": {"name": "r²SCAN, from cells of slightly less and more volume with the shape and atoms relaxed, at 0 K", "program": "dft", "known_error": "In our tests of r²SCAN on nine mostly stiff crystals without moments, the gap's dE/d ln V was on average 1.0 eV from the measured one and its dE/dP 7 meV per GPa, though a soft crystal's error per GPa can be many times that."}, "notes": ["The remaining notes are on the crystal's structure and ground state.", "The gap in r²SCAN is typically 20 to 30% too narrow, by our tests."], "values": {"gap_slope_with_pressure_meV_per_GPa": 51.0, "gap_slope_with_log_volume_eV": -3.34, "least_direct_gap_slope_with_log_volume_eV": -3.34, "hydrostatic_bulk_modulus_GPa": 65.4}, "structure": {"cell": {"a": 6.292, "b": 8.234, "c": 10.016, "alpha": 90.16, "beta": 90.25, "gamma": 73.27}, "sites": [["Zn", "2i", 0.0151, 0.2885, 0.4186], ["Zn", "2i", 0.1083, 0.0665, 0.1566], ["Zn", "2i", 0.2227, 0.1054, 0.6767], ["Zn", "2i", 0.2498, 0.4006, 0.076], ["Zn", "2i", 0.4389, 0.7171, 0.1782], ["Zn", "2i", 0.4806, 0.7221, 0.6605], ["B", "2i", 0.1572, 0.577, 0.326], ["B", "2i", 0.1829, 0.5867, 0.8247], ["B", "2i", 0.3391, 0.9006, 0.9164], ["B", "2i", 0.3354, 0.9324, 0.4131], ["O", "2i", 0.0031, 0.3081, 0.1156], ["O", "2i", 0.0257, 0.7162, 0.3915], ["O", "2i", 0.1691, 0.0088, 0.8442], ["O", "2i", 0.1813, 0.0631, 0.3497], ["O", "2i", 0.2199, 0.5932, 0.1966], ["O", "2i", 0.2288, 0.4225, 0.3894], ["O", "2i", 0.2401, 0.6161, 0.6965], ["O", "2i", 0.3053, 0.4478, 0.8945], ["O", "2i", 0.3296, 0.9042, 0.0535], ["O", "2i", 0.3273, 0.9138, 0.5495], ["O", "2i", 0.4903, 0.2136, 0.1488], ["O", "2i", 0.498, 0.1787, 0.6597]], "relaxed_in": "r²SCAN", "starting_structure": "a calculated one from the Materials Project"}, "ground_state": {"method": "r²SCAN", "program": "dft", "energy_above_hull_meV_per_atom": 25, "band_gap_eV": 3.47, "magnetic_order": "none"}, "notes_on_the_results": {"notes": ["With 2% less and more volume (steps of 0.02 in ln V), and the shape and atoms relaxed, the pressure changes by +1.33 and −1.29 GPa, which is a bulk modulus of 65.4 GPa. Each 1% of volume changes a by 0.67%, b by 0.47% and c by 0.07%, and the angles too.", "The r²SCAN gap changes by +66 meV when squeezed and by −67 meV when stretched, so dE/d ln V is −3.34 eV and dE/dP is 51.0 meV per GPa.", "The least direct gap changes by +66 meV when squeezed and by −68 meV when stretched, so its dE/d ln V is −3.34 eV and its dE/dP is 51.1 meV per GPa."]}, "run_times": {"this_property": ["r²SCAN relaxation in a fixed cell, 11 runs (44 atoms, 80 k-points): from 38 s (2 steps) to 93 s (5 steps) on 16 vCPUs (AMD EPYC), summing to 12 min.", "r²SCAN single point with band energies, 3 runs (44 atoms, 24 k-points, bands at 42 k-points): 19 to 21 s each on 16 vCPUs (AMD EPYC), summing to 61 s.", "Together these used 3.5 vCPU-hours."]}}